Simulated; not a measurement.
{"formula": "Ba8PdBi5", "space_group": "I-4", "property": "orbital make-up of the electronic states", "method": {"name": "r²SCAN+rVV10, with Löwdin's projections of the states", "program": "our DFT code", "known_error": "In our tests on 61 crystals, our DFT code and VASP agreed within 0.05 eV on a centre and 1 point on a share nine times in ten, but another choice of orbitals often changes a share by 10 to 60% of itself, and typically moves a centre by 0.1 eV, or by 0.3 for an early metal's d and 0.7 for a metal's p."}, "notes": ["Our DFT code projects the states on free atoms' orbitals, made orthogonal by Löwdin's method, and our own script averages over energy, so counts and shares are approximate.", "A shell's centre is the mean energy of the middle 80% of its filled states, over all its element's atoms, and its marks are the means around their 10% and 90% points. Its count includes its share of the bonds, so a formally empty shell has one too.", "Energies are from the Fermi level, and states are counted down to −12 eV, or −17 for Ba 5p, Bi 6s and Bi 6p. A shell may have gaps between its marks, so its centre is a mean and needn't be a level. Weight in a distant band can pull a mark far out, and the centre too.", "Densities of states are of both spins, and are converged to about 5%, except beside narrow peaks and in dips. Those at the Fermi level are averaged over about 0.1 eV, so beside a steep edge they take in its tail.", "The rest of the states lies in shells that aren't named, such as most elements' outer s, or in no orbital, as between the atoms. Most metals' empty p shells aren't projected on, so their neighbours' counts and shares take in part of that weight.", "The empty d shell of Ba is projected on for the shares, and not for the counts.", "The d shell of Ba is wide enough to take in part of the neighbours' states, so its weight at the Fermi level can be too high.", "These states are calculated without spin–orbit coupling, which would split Ba 5p and Bi 6p."], "caution": "The crystal's structure or ground state is in some doubt; see the notes after the results.", "values": {"filled_shells": {"Ba 5p": {"electrons_per_atom": 6.0, "centre_eV": -13.44, "lower_mark_eV": -13.7, "upper_mark_eV": -13.2}, "Pd 4d": {"electrons_per_atom": 9.8, "centre_eV": -1.6, "lower_mark_eV": -1.7, "upper_mark_eV": -1.4}, "Bi 6s": {"electrons_per_atom": 1.8, "centre_eV": -9.39, "lower_mark_eV": -10.0, "upper_mark_eV": -9.3}, "Bi 6p": {"electrons_per_atom": 4.8, "centre_eV": -0.84, "lower_mark_eV": -1.8, "upper_mark_eV": -0.2}}, "states_at_the_fermi_level_per_eV_per_atom": 0.77, "mean_states_per_eV_per_atom_in_ranges_from_the_fermi_level": {"−1.5 to 0 eV": 1.25, "−0.3 to 0 eV": 1.13, "0 to 0.3 eV": 0.24, "0 to 1.5 eV": 0.18}, "shares_at_the_fermi_level_percent": {"Bi 6p": 71, "Ba 5d": 22, "Pd 4d": 1, "the rest": 6}, "states_at_the_fermi_level_per_eV_per_atom_of_its_element": {"Ba 5d": 0.29, "Pd 4d": 0.11, "Bi 6s": 0.006, "Bi 6p": 1.53}}, "structure": {"cell": {"a": 10.468, "c": 10.503}, "sites": [["Ba", "8g", 0.0685, 0.3127, 0.9521], ["Ba", "8g", 0.0748, 0.176, 0.3043], ["Pd", "2a", 0, 0, 0], ["Bi", "2c", 0, 0.5, 0.25], ["Bi", "8g", 0.1248, 0.2498, 0.6274]], "relaxed_in": "r²SCAN+rVV10", "starting_structure": "a calculated one from the Alexandria database"}, "ground_state": {"method": "r²SCAN+rVV10", "program": "our DFT code", "energy_above_hull_meV_per_atom": 61, "magnetic_order": "none"}, "notes_on_the_results": {"notes": ["Within 1.5 eV of the Fermi level the density of states, per eV and atom and averaged over about 0.1 eV, is highest (2.16) at the lower end of that range. Unaveraged, it is under 0.002, as in a gap or a very light band, from about +0.19 to +1.14 eV.", "The remaining notes are on the crystal's structure and ground state.", "The ground state's Fermi level lies about 0.2 eV below a gap of about 1.0 eV, with 1 hole between them for every 14 atoms.", "Spin–orbit coupling takes the ground state's density of states at the Fermi level from 0.77 to 0.45 per eV per atom. So large a change may come from a sharp peak, and is then unreliable."]}, "run_times": {"this_property": ["Our DFT code, r²SCAN+rVV10 single point with density of states, 2 runs (14 atoms, 5×5×5 k-mesh, 9×9×9 k-mesh for the density of states): 97 to 98 s each on 16 vCPUs (AMD EPYC).", "Of these, the runs added for the analysis of the shells (methods run: r²SCAN+rVV10) used 26 vCPU-minutes.", "Of these, the runs added for the analysis of the Fermi level (methods run: r²SCAN+rVV10) used 26 vCPU-minutes.", "A calculation may also rest on runs that weren't added for it."]}}